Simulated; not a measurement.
{"formula": "Tl2Te3", "space_group": "Cc", "property": "the gap in a hybrid made for molecules, with unscreened exchange at long range", "method": {"name": "a long-range corrected hybrid, starting from the crystal as relaxed in r²SCAN+rVV10", "program": "dft", "settings": {"hybrid": "CAM-B3LYP"}, "run_in": "CAM-B3LYP", "as_run": ["The DFT code calculated the crystal as relaxed in r²SCAN+rVV10, with no atom moved, in CAM-B3LYP, which has 19% exact exchange at short range and 65% at long range, with parameters fitted to molecules."], "in_general": "CAM-B3LYP (Yanai et al., 2004) and LC-ωPBE (Vydrov and Scuseria, 2006) lack a crystal's screening. Spin–orbit coupling and zero-point motion are left out. Allowing for those, in our tests CAM-B3LYP's gaps were 1 to 3 eV too wide in semiconductors and main-group oxides, and LC-ωPBE's 4 to 5, reaching 5 and 7 with partly filled d shells. CAM-B3LYP was within about 1 eV in alkali halides and alkaline-earth fluorides. The DFT code gives the levels and the moments. Our own scripts find the band edges, taking levels between the k-mesh's points from a like hybrid of shorter range.", "caveats": ["Spin–orbit coupling, which is left out, may narrow this gap. In our tests on 202 insulators with thallium, pooled over methods from PBE and r²SCAN to hybrids and G₀W₀, it took 0.15 eV off the gap in the median, and up to 1.0."]}, "notes": ["The DFT code calculated the crystal as relaxed in r²SCAN+rVV10, with no atom moved, in CAM-B3LYP, which has 19% exact exchange at short range and 65% at long range, with parameters fitted to molecules."], "structure": {"cell": {"a": 12.005, "b": 6.732, "c": 10.298, "beta": 123}, "sites": [["Tl", "4a", 0, 0.0127, 0], ["Tl", "4a", 0.0747, 0.4112, 0.7403], ["Te", "4a", 0.266, 0.2326, 0.5206], ["Te", "4a", 0.2852, 0.3537, 0.1375], ["Te", "4a", 0.3308, 0.0511, 0.8013]], "relaxed_in": "r²SCAN+rVV10", "starting_structure": "a calculated one from the Materials Project"}, "values": {"band_gap_by_CAM-B3LYP_in_eV": 2.84}, "notes_on_the_results": {"notes": ["Band gap (CAM-B3LYP): 2.84 eV, indirect, from a point near k = (0.42, 0, −0.56) to a point near k = (0, 0.44, 0). The least direct gap is 3.39 eV, at a point near k = (1, 0.17, 0). Spin–orbit coupling, which is left out, may narrow this gap. In our tests on 202 insulators with thallium, pooled over methods from PBE and r²SCAN to hybrids and G₀W₀, it took 0.15 eV off the gap in the median, and up to 1.0. r²SCAN+rVV10's own gap is 0.51 eV, and its least direct gap is 0.86 eV. Here k is in the reciprocal axes of the conventional cell."]}, "run_times": {"this_calculation": ["CAM-B3LYP single point (10 atoms, 48 k-points): 2.1 min on 16 vCPUs (AMD EPYC).", "The DFT code, double-range-separated hybrid single point with band energies (10 atoms, 48 k-points, bands at 12 k-points): 4.5 min on 16 vCPUs (AMD EPYC).", "Together these used 1.8 vCPU-hours."]}}